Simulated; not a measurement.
{"title": "On fluorinated bixbyite In₂O₃(111), with 3.4 F per nm², AlH(CH₃)₂ hands one H to one In atom, and leaves with one of the surface's halogen atoms", "sort": "barrier of a ligand exchange", "process": "A model of a step in thermal atomic layer etching. Materials and reagents are varied systematically, so this pair needn't be a known or workable etch.", "equation": "F* + AlH(CH₃)₂ → H* + AlF(CH₃)₂", "notation": "A star marks what is bound to the surface. Each gas is the one written molecule, though some would condense or form dimers, as those of Al and Ga do strongly.", "surface": "fluorinated bixbyite In₂O₃(111), with 3.4 F per nm². The reacting atom is one of the top In atoms, chosen for its bonds to F. It starts with 3 O and 3 F as neighbours, of which no F is terminal. Only paths that hand the ligand to that atom were searched.", "series": [{"series": "On fluorides and fluorinated surfaces, AlH(CH₃)₂ hands one H to a metal atom, and leaves with one of the surface's halogen atoms", "what_changes": "the surface", "here": "fluorinated bixbyite In₂O₃(111), with 3.4 F per nm²"}, {"series": "On fluorinated bixbyite In₂O₃(111), with 3.4 F per nm², a reagent hands one H to one In atom, and leaves with one of the surface's halogen atoms", "what_changes": "the reagent", "here": "AlH(CH₃)₂"}, {"series": "On fluorinated bixbyite In₂O₃(111), with 3.4 F per nm², Al(CH₃)₂L hands one L to one In atom, and leaves with one of the surface's halogen atoms", "what_changes": "the ligand L", "here": "H"}], "method": {"slab": "The slab was cut from the bulk crystal, with 3 trilayers, of which the lowest is held. Some of the top layer's O were each exchanged for two F, at places that were sought with the learned potential PET-MAD and ranked in r²SCAN+rVV10. Its back has the same ending, which is held too. For this record DFT relaxed all but the 43 held atoms of the slab's 126 (In₄₈O₆₆F₁₂), in a periodic cell of 14.32 by 14.32 Å at 120° (1.78 nm²) that is 25 Å high.", "dft": "Plane-wave PAW DFT, with a cutoff of 570 eV (around which the plane waves fade out), a 2×2 mesh of k-points shifted from Γ by 0.5 and 0.5 of a step, Gaussian smearing of 0.02 eV and a dipole correction. Each gas is one molecule in a box, at the same cutoff. Structures were converged on r²SCAN+rVV10's own forces, to 0.03 eV/Å unless a doubt says otherwise, by our optimiser, in which a learned potential only chooses the next point. Each energy is then a single point with a search for lower electronic states, magnetic ones included. The values in HSE06-D3(BJ), rev-vdW-DF2, RPBE and ωB97M-V are such single points on r²SCAN+rVV10's structures, and not those methods' own minima or saddles. RPBE has no dispersion term, so can put a state that dispersion binds, as it does a large adsorbed molecule, far too high.", "search": "Paths were searched with the potential PET-MAD (PET-MAD-S 1.6, learned from r²SCAN without spin), with D3(BJ) added. From 12 choices of reacting atoms it relaxed 240 poses with the bonds half made, tried to climb from 48 of them to saddles, and drove the bonds from 20 other starts, and found 26 paths, repeats included. The choices were of these sorts: Al goes to a bridging F of the same In atom; Al goes to a bridging F that isn't bonded to that In atom. 5 of the lowest paths were then tried in DFT. The record gives one that runs downhill from the gas if there is one, and otherwise the lowest, preferring those without side reactions. Each saddle has a negative curvature in DFT, and was followed down on both sides. A lower path, or another reaction altogether, may exist. Any barrier between the gas and the path's start wasn't searched for in DFT. Where a path's products lie above its saddle, it was ranked mostly by their energy in the potential. The potential also searched for deeper bound states, from about 30 starts in which the ligand had already passed. In r²SCAN+rVV10, none had a rise to the products over 0.1 eV above the path's largest.", "zero_point_terms": "They are harmonic, from the vibrations of 19 atoms at and around the reacting bonds, with all the others held.", "warnings": "The optimiser's points go through the program's interface for dynamics, which can warn of a trajectory's energy whenever the search jumps to an unrelated structure. A real change of electronic state at a given structure shows against its single point, and is then listed as a doubt."}, "known_errors": ["This sort missed our check against the temperatures at which chlorosilanes begin to exchange Cl for F on fluoride powders, which tests only an order. Over 14 cases, the path's highest point over the free reagent in r²SCAN+rVV10 put 16 of 22 like pairs (73%) in the measured order, where the mark was 75% and chance gives 50%. No other reagent or sort of surface was tested. Si(CH₃)₄, which doesn't react, lay above SiCl₄ on 5 of the 5 fluorides that have both values, where the mark was 5 of 6. No single step's measured barrier was found.", "A search with twice the effort and another seed led DFT to a highest saddle or a product over 0.1 eV lower in 8 of 28 repeated cases (by up to 1.19 eV), and to another sort of outcome in 3. On bare oxides alone, it found a lower one in 4 of 7. A finer k-mesh changed 14 cases' energies by 0.003 eV on average (0.4% of their mean size), and by at most 0.01.", "Molecules and crystals passed our check of the changes between like cases, against measured or tabulated enthalpies, which include the vibrations that these energies lack. r²SCAN+rVV10's mean errors, with their shares of the enthalpies' mean size, were 0.17 eV (5%) for 19 sublimations of halides, 0.10 eV (9%) for 13 gaseous dimers and adducts, 0.31 eV (33%) for 9 gas reactions that each exchange two to four F for Cl (half of it from InF₃ alone) and 0.33 eV (35%) for 4 reactions that form gaseous acetylacetonates. In the first two groups its values mostly lie above the enthalpies. On r²SCAN+rVV10's structures the four shares were 4, 8, 50 and 52% in HSE06-D3(BJ); 11, 10, 39 and 46% in rev-vdW-DF2; 43, 42, 41 and 53% in RPBE; 4, 5, 35 and 24% in ωB97M-V.", "Energies are electronic ones, extrapolated to no smearing, with no zero-point, thermal or entropy terms and no spin–orbit coupling. They hold for this slab and coverage, and the slab's size wasn't varied for this case."], "doubts": ["Some of these results are doubtful; see the notes after them."], "reacting_bonds": {"site_and_mechanism": "Al goes to a bridging F of the same In atom", "bonds_to_form": ["H128–In102", "Al127–F122"], "bonds_to_break": ["Al127–H128"], "bonds_free_to_break_or_stay": ["F122–In102"]}, "outcome": "One saddle was found on the path. The step's largest rise is from the adsorbed complex to the products apart.", "values": [{"quantity": "barrier", "definition": "The energy of the saddle less that of the adsorbed complex. The path itself starts 0.83 eV above the latter, and no barrier between those two was calculated.", "eV": {"HSE06-D3(BJ)": 1.2, "rev-vdW-DF2": 1.05, "RPBE": 1.01, "ωB97M-V": 1.19}, "zero_point_term_to_add_eV": {"r²SCAN+rVV10": -0.04}}, {"quantity": "saddle's energy from the gas", "definition": "The energy of the saddle less that of the reactants apart. It's negative where the saddle lies below the gas's level.", "eV": {"r²SCAN+rVV10": -1.23, "HSE06-D3(BJ)": -1.38, "rev-vdW-DF2": -1.09, "RPBE": -0.38, "ωB97M-V": -1.23}, "agreement": "The slab's 4 methods with dispersion agree on the sign, and span 0.29 eV, or 24% of r²SCAN+rVV10's value. RPBE, without dispersion, has the same sign as r²SCAN+rVV10.", "zero_point_term_to_add_eV": {"r²SCAN+rVV10": 0.06}}, {"quantity": "reverse barrier", "definition": "The energy of the saddle less that of the path's end.", "eV": {"r²SCAN+rVV10": 0.51, "HSE06-D3(BJ)": 0.5, "rev-vdW-DF2": 0.47, "RPBE": 0.42, "ωB97M-V": 0.48}, "agreement": "The slab's 4 methods with dispersion span 0.04 eV, or 8% of r²SCAN+rVV10's value.", "zero_point_term_to_add_eV": {"r²SCAN+rVV10": 0.0}}, {"quantity": "largest rise", "definition": "Each method's own largest rise from one state to a later one, between the reactants and the products, among the states that it calculated. In r²SCAN+rVV10 it's from the adsorbed complex to the products apart.", "eV": {"HSE06-D3(BJ)": 2.18, "rev-vdW-DF2": 1.7, "RPBE": 1.01, "ωB97M-V": 2.16}, "zero_point_term_to_add_eV": {"r²SCAN+rVV10": -0.1}}, {"quantity": "adsorption energy", "definition": "The energy of the adsorbed complex less that of the reactants apart. It's negative where the gas binds. That state is a chemically bound adduct, with Al127–F124 formed. Only places near the reacting sites were searched.", "eV": {"HSE06-D3(BJ)": -2.57, "rev-vdW-DF2": -2.13, "RPBE": -1.39, "ωB97M-V": -2.42}, "zero_point_term_to_add_eV": {"r²SCAN+rVV10": 0.1}}, {"quantity": "reaction energy", "definition": "The energy of the products apart less that of the reactants apart. It's negative where the step releases energy. The surface after was relaxed from this path's end, and may not be in its lowest form.", "eV": {"r²SCAN+rVV10": -0.29, "HSE06-D3(BJ)": -0.39, "rev-vdW-DF2": -0.43, "RPBE": -0.51, "ωB97M-V": -0.26}, "agreement": "The slab's 4 methods with dispersion agree on the sign, and span 0.17 eV, or 59% of r²SCAN+rVV10's value. RPBE, without dispersion, has the same sign as r²SCAN+rVV10.", "zero_point_term_to_add_eV": {"r²SCAN+rVV10": -0.01}}, {"quantity": "reaction energy before anything leaves", "definition": "The energy of the path's end less that of the reactants apart.", "eV": {"r²SCAN+rVV10": -1.74, "HSE06-D3(BJ)": -1.87, "rev-vdW-DF2": -1.56, "RPBE": -0.8, "ωB97M-V": -1.71}, "agreement": "The slab's 4 methods with dispersion agree on the sign, and span 0.31 eV, or 18% of r²SCAN+rVV10's value. RPBE, without dispersion, has the same sign as r²SCAN+rVV10.", "zero_point_term_to_add_eV": {"r²SCAN+rVV10": 0.06}}, {"quantity": "desorption energy of what leaves", "definition": "The energy of the products apart less that of the path's end. It includes the surface's relaxation afterwards, and no barrier to it was searched for.", "eV": {"r²SCAN+rVV10": 1.45, "HSE06-D3(BJ)": 1.48, "rev-vdW-DF2": 1.12, "RPBE": 0.29, "ωB97M-V": 1.45}, "agreement": "The slab's 4 methods with dispersion agree on the sign, and span 0.36 eV, or 25% of r²SCAN+rVV10's value. RPBE, without dispersion, has the same sign as r²SCAN+rVV10.", "zero_point_term_to_add_eV": {"r²SCAN+rVV10": -0.07}}], "rate_constants": {"about": "log₁₀ of rates in s⁻¹ over one saddle at one site, by harmonic transition-state theory. Each takes its method's energies, and r²SCAN+rVV10's quantum vibrations of the atoms that the zero-point terms cover, with those under 50 cm⁻¹ raised to that. The spread is that of the methods with dispersion. It isn't the whole error, since tunnelling, other paths, anharmonic motion and the other atoms' entropy are left out. None is given where a barrier is too low for the theory, or from a molecule that the method binds by under 3kT. They haven't been checked against measurements, and aren't rates of growth or etching.", "tables": [{"of": "From the adsorbed complex over the saddle. The molecule can desorb instead, so this doesn't rank gases by how readily they react. The products lie above this saddle, so the whole step can be far slower.", "rates": [{"celsius": 150, "log10_per_second": {"r²SCAN+rVV10": -1.3, "HSE06-D3(BJ)": -0.6, "rev-vdW-DF2": 1.2, "RPBE": 1.7, "ωB97M-V": -0.5}, "spread_in_decades": 2.5}, {"celsius": 250, "log10_per_second": {"r²SCAN+rVV10": 1.6, "HSE06-D3(BJ)": 2.1, "rev-vdW-DF2": 3.6, "RPBE": 4.0, "ωB97M-V": 2.2}, "spread_in_decades": 2.0}, {"celsius": 350, "log10_per_second": {"r²SCAN+rVV10": 3.5, "HSE06-D3(BJ)": 3.9, "rev-vdW-DF2": 5.2, "RPBE": 5.5, "ωB97M-V": 4.0}, "spread_in_decades": 1.7}]}, {"of": "Backwards from the path's end over the saddle. The molecule can desorb instead, so this doesn't rank gases by how readily they react.", "rates": [{"celsius": 150, "log10_per_second": {"r²SCAN+rVV10": 6.3, "HSE06-D3(BJ)": 6.5, "rev-vdW-DF2": 6.9, "RPBE": 7.4, "ωB97M-V": 6.7}, "spread_in_decades": 0.6}, {"celsius": 250, "log10_per_second": {"r²SCAN+rVV10": 7.5, "HSE06-D3(BJ)": 7.7, "rev-vdW-DF2": 8.0, "RPBE": 8.4, "ωB97M-V": 7.9}, "spread_in_decades": 0.5}, {"celsius": 350, "log10_per_second": {"r²SCAN+rVV10": 8.3, "HSE06-D3(BJ)": 8.5, "rev-vdW-DF2": 8.7, "RPBE": 9.1, "ωB97M-V": 8.6}, "spread_in_decades": 0.4}]}]}, "notes": ["The potential also found a route to the products apart with no saddle, whose top it puts at -0.4 eV, so the gas may be able to leave without crossing this one."], "states": {"about": "All of these are r²SCAN+rVV10's, unless a key names another method. An atom's number is its place in the cell, and a bonded neighbour is any atom within about 1.3 times the sum of the covalent radii, which at a saddle can be a mere contact. Energies count from the surface before the step, with any arriving gas far away. An imaginary wavenumber is from DFT's curvature along a direction that the optimiser's model gave, so its size is a lower limit. A slab's gap and edges are those of the whole thin slab at its k-points, surface states and underside included, so they aren't the material's own. Those points omit Γ, so they can overstate even the slab's gap, and serve only to compare states. Where a molecule has no bound empty level, its LUMO is a state of its box. The dipole is the whole cell's, and is positive where its positive end is on top.", "in_order": [{"state": "the surface before the step", "is": "a minimum", "lengths_Å": {"F122–In102": 2.22}, "bonded_neighbours_Å": {"In102": "O85 2.11, O86 2.11, O84 2.11, F122 2.22, F123 2.22, F121 2.22", "F122": "In102 2.22, In111 2.29, In101 2.44"}, "bader_charges_e": {"In102": 2.03, "F122": -0.78}, "gap_eV": {"r²SCAN+rVV10": 1.99, "HSE06-D3(BJ)": 2.96}, "band_edges_from_the_vacuum_eV": {"r²SCAN+rVV10": {"highest_filled": -7.25, "lowest_empty": -5.26}, "HSE06-D3(BJ)": {"highest_filled": -7.94, "lowest_empty": -4.98}}, "dipole_e_Å": 0.04}, {"state": "the arriving gas", "is": "a molecule of AlC₂H₇", "lengths_Å": {"Al127–H128": 1.59}, "bonded_neighbours_Å": {"Al127": "H128 1.59, C133 1.95, C129 1.95", "H128": "Al127 1.59"}, "bader_charges_e": {"Al127": 2.32, "H128": -0.77}, "homo_lumo_gap_eV": {"r²SCAN+rVV10": 5.52, "HSE06-D3(BJ)": 6.16}}, {"state": "the adsorbed complex", "is": "a minimum off the path, the lowest that was found with the gas whole, which may lie at another site", "lengths_Å": {"Al127–H128": 1.76, "Al127–F124": 1.76, "H128–In110": 1.84}, "bonded_neighbours_Å": {"In110": "H128 1.84, O88 2.11, O91 2.17, O120 2.17, O85 2.20, F123 2.43", "F124": "Al127 1.76, In103 2.19", "Al127": "H128 1.76, F124 1.76, C129 1.94, C133 1.96", "H128": "Al127 1.76, In110 1.84"}, "bader_charges_e": {"In110": 1.86, "F124": -0.88, "Al127": 2.42, "H128": -0.61, "sum over the atoms from the gas": 0.28}, "gap_eV": {"r²SCAN+rVV10": 1.69, "HSE06-D3(BJ)": 2.56}, "dipole_e_Å": 0.08, "other_bonds_since_the_reactants": "In110–H128 and F124–Al127 formed, and In110–F124 parted"}, {"state": "the path's start", "is": "a minimum", "energy_eV": -1.65, "lengths_Å": {"H128–In102": 1.8, "Al127–F122": 3.8, "Al127–H128": 1.73, "F122–In102": 2.39}, "other_bonds_since_the_reactants": "F123–Al127 formed, and In102–F123 parted"}, {"state": "the saddle", "is": "a saddle", "energy_eV": -1.23, "lengths_Å": {"H128–In102": 1.75, "Al127–H128": 2.06, "F122–In102": 2.42}, "angles_deg": {"Al127–H128–In102": 125, "F122–In102–H128": 77, "H128–Al127–F122": 70, "In102–F122–Al127": 87}, "imaginary_wavenumber_per_cm": 107, "bonded_neighbours_Å": {"In102": "H128 1.75, O86 2.08, O84 2.13, O85 2.14, F122 2.42, F121 2.43", "F122": "In111 2.29, In102 2.42, In101 2.44", "Al127": "F123 1.77, C129 1.94, C133 1.94", "H128": "In102 1.75"}, "bader_charges_e": {"In102": 1.76, "F122": -0.83, "Al127": 2.42, "H128": -0.45}, "gap_eV": {"r²SCAN+rVV10": 1.46, "HSE06-D3(BJ)": 2.3}, "dipole_e_Å": 0.04, "other_bonds_since_the_reactants": "F123–Al127 formed, and In99–F123 and In102–F123 parted"}, {"state": "the path's end", "is": "a minimum", "energy_eV": -1.74, "lengths_Å": {"H128–In102": 1.89, "Al127–F122": 1.86, "Al127–H128": 3.24, "F122–In102": 2.39}, "bonded_neighbours_Å": {"In102": "H128 1.89, O86 2.11, O84 2.12, O85 2.14, F121 2.30, F122 2.39", "F122": "Al127 1.86, In102 2.39, In101 2.54", "Al127": "F123 1.77, F122 1.86, C129 1.94, C133 1.95", "H128": "In102 1.89, In99 2.10"}, "bader_charges_e": {"In102": 1.84, "F122": -0.89, "Al127": 2.47, "H128": -0.43}, "gap_eV": {"r²SCAN+rVV10": 1.39, "HSE06-D3(BJ)": 2.26}, "dipole_e_Å": -0.03, "other_bonds_since_the_reactants": "In99–H128 and F123–Al127 formed, and In99–F123, In102–F123 and In111–F122 parted"}, {"state": "the surface after the step", "is": "a minimum", "lengths_Å": {"H128–In102": 1.97}, "bonded_neighbours_Å": {"In102": "H128 1.97, O86 2.13, O85 2.13, O84 2.14, F123 2.26, F121 2.26", "H128": "In102 1.97, In110 2.14"}, "bader_charges_e": {"In102": 1.89, "H128": -0.46}, "gap_eV": {"r²SCAN+rVV10": 2.06, "HSE06-D3(BJ)": 3.01}, "band_edges_from_the_vacuum_eV": {"r²SCAN+rVV10": {"highest_filled": -7.21, "lowest_empty": -5.15}, "HSE06-D3(BJ)": {"highest_filled": -7.88, "lowest_empty": -4.87}}, "dipole_e_Å": 0.09, "other_bonds_since_the_reactants": "In101–F123, In110–H128 and In111–F123 formed, and In99–F123 and In110–F123 parted"}, {"state": "the leaving gas", "is": "a molecule of AlC₂H₆F", "lengths_Å": {"Al127–F122": 1.66}, "bonded_neighbours_Å": {"F122": "Al127 1.66", "Al127": "F122 1.66, C129 1.94, C133 1.94"}, "bader_charges_e": {"F122": -0.89, "Al127": 2.41}, "homo_lumo_gap_eV": {"r²SCAN+rVV10": 6.15, "HSE06-D3(BJ)": 6.7}}]}, "structures": {"about": "Positions in Å of the reacting groups and the atoms that hold them, with the vacuum along +z. The minima and saddles are r²SCAN+rVV10's. The slab is periodic in its plane, so two bonded atoms may be printed a cell apart.", "the path's start": "O84 15.96 0.91 12.40; O85 14.38 -1.88 12.41; O86 12.64 0.94 12.34; In99 17.87 -0.04 13.09; In101 12.51 -2.99 13.14; In102 14.25 0.04 13.30; In111 10.79 0.17 13.44; F121 14.30 2.20 14.33; F122 12.39 -1.05 14.35; F123 16.66 -1.35 14.76; Al127 15.72 -0.79 16.18; H128 14.57 -0.13 15.07; C129 14.87 -2.34 16.97; H130 15.58 -2.93 17.55; H131 14.07 -2.04 17.65; H132 14.42 -3.01 16.23; C133 16.59 0.73 17.02; H134 17.22 1.28 16.32; H135 15.86 1.43 17.43; H136 17.23 0.41 17.85", "the saddle": "O84 16.02 1.00 12.29; O85 14.35 -1.94 12.35; O86 12.68 0.93 12.33; In99 17.91 0.03 13.04; In101 12.51 -3.03 13.09; In102 14.34 0.03 13.19; In111 10.85 0.17 13.46; F121 14.32 2.18 14.32; F122 12.55 -1.00 14.45; F123 15.60 -2.37 15.51; Al127 14.24 -1.49 16.21; H128 15.09 -0.34 14.72; C129 12.89 -2.78 16.76; H130 13.27 -3.31 17.64; H131 11.97 -2.27 17.07; H132 12.63 -3.54 16.03; C133 14.67 0.08 17.27; H134 15.70 0.40 17.14; H135 14.04 0.93 16.97; H136 14.49 -0.10 18.33", "the path's end": "O84 16.00 1.14 12.18; O85 14.36 -1.95 12.35; O86 12.71 0.87 12.38; In99 17.78 -0.02 13.12; In101 12.53 -3.08 13.06; In102 14.48 0.03 13.15; In111 10.82 0.21 13.40; F121 14.36 2.01 14.31; F122 12.98 -1.12 14.61; F123 15.27 -2.30 15.42; Al127 13.81 -1.67 16.19; H128 16.01 -0.40 14.18; C129 12.66 -3.08 16.88; H130 13.15 -3.61 17.70; H131 11.73 -2.67 17.28; H132 12.40 -3.84 16.13; C133 14.26 -0.02 17.11; H134 14.97 0.61 16.56; H135 13.37 0.60 17.30; H136 14.71 -0.23 18.08"}, "notes_on_the_results": {"doubts": ["The path's start lies 0.83 eV above the adsorbed complex. No path up to it was converged, so a higher saddle may lie there.", "Another proposed path, which might be lower, came to nothing in DFT. A fragment took another site first.", "DFT also converged a saddle 0.43 eV lower, on a proposed path that it didn't follow. That may belong to only a part of the step or lead to a poorer product, or the barrier may be that much lower.", "In the adsorbed complex, from which the barrier counts, the gas is bonded to F124 and not to the reacting site. In r²SCAN+rVV10 0.83 eV of that value is its move from there to the path's start."]}, "run_times": ["search for a molecule's low forms with the learned potential OrbMol-v2, 2 runs (10 atoms): 14 to 18 s each on 8 vCPUs (AMD EPYC, Intel Xeon).", "search for the step's paths with the learned potential PET-MAD and D3(BJ) (136 atoms): 5,107 s on 16 vCPUs (Intel Xeon).", "r²SCAN+rVV10 relaxation, with the learned potential PET-MAD choosing the steps, 12 runs (126 to 136 atoms): 103 to 947 s each on 16 vCPUs (AMD EPYC, AMD EPYC 9755, Intel Xeon, Intel Xeon 6975P-C, Intel Xeon Platinum 8259CL).", "r²SCAN+rVV10 single point, with a search for lower electronic states, 15 runs (126 to 136 atoms): 194 to 707 s each on 16 vCPUs (AMD EPYC, AMD EPYC 9755, Intel Xeon, Intel Xeon 6975P-C, Intel Xeon Platinum 8259CL).", "r²SCAN+rVV10 relaxation of a molecule in the DFT code, with the learned potential PET-MAD choosing the steps, 3 runs (10 atoms): 21 to 46 s each on 8 vCPUs (AMD EPYC, AMD EPYC 9755).", "r²SCAN+rVV10 single point of a molecule in the DFT code, with a search for lower electronic states, 5 runs (10 atoms): 26 to 62 s each on 8 vCPUs (AMD EPYC, AMD EPYC 9755).", "r²SCAN+rVV10 search for saddles and their ends in the DFT code, with the learned potential PET-MAD choosing the steps (136 atoms): 16,519 s on 16 vCPUs (Intel Xeon 6975P-C).", "rev-vdW-DF2 single point of a molecule in the DFT code, with a search for lower electronic states, 4 runs (10 atoms): 22 to 37 s each on 8 vCPUs (AMD EPYC, AMD EPYC 9755).", "RPBE single point of a molecule in the DFT code, with a search for lower electronic states, 4 runs (10 atoms): 12 to 24 s each on 8 vCPUs (AMD EPYC, AMD EPYC 9755).", "HSE06-D3(BJ) single point of a molecule in the DFT code, with a search for lower electronic states, 4 runs (10 atoms): 26 to 53 s each on 8 vCPUs (AMD EPYC, AMD EPYC 9755).", "ωB97M-V single point of a molecule in the DFT code, with a search for lower electronic states, 3 runs (10 atoms): 65 to 155 s each on 8 vCPUs (AMD EPYC, AMD EPYC 9755).", "rev-vdW-DF2 single point, with a search for lower electronic states, 3 runs (126 atoms): 131 to 235 s each on 16 vCPUs (AMD EPYC).", "RPBE single point, with a search for lower electronic states, 3 runs (126 atoms): 143 to 242 s each on 16 vCPUs (AMD EPYC, Intel Xeon).", "HSE06-D3(BJ) single point, with a search for lower electronic states, 3 runs (126 atoms): 30 to 32 s each on one H200.", "ωB97M-V single point, with a search for lower electronic states, 3 runs (126 atoms): 95 to 106 s each on one H200.", "rev-vdW-DF2 single points on 4 structures in the DFT code, with a search for lower electronic states (136 atoms): 1,587 s on 16 vCPUs (AMD EPYC 9755).", "RPBE single points on 4 structures in the DFT code, with a search for lower electronic states (136 atoms): 1,204 s on 16 vCPUs (AMD EPYC 9755).", "HSE06-D3(BJ) single points on 4 structures in the DFT code, with a search for lower electronic states (136 atoms): 169 s on one H100.", "ωB97M-V single points on 4 structures in the DFT code, with a search for lower electronic states (136 atoms): 466 s on one H100.", "r²SCAN+rVV10 force constants by finite differences in the DFT code, 5 runs (126 to 136 atoms): 2,028 to 6,310 s each on 16 vCPUs (AMD EPYC 9755, Intel Xeon, Intel Xeon 6975P-C).", "r²SCAN+rVV10 force constants by finite differences in the DFT code, 2 runs (10 atoms): 249 to 458 s each on 8 vCPUs (AMD EPYC, AMD EPYC 9755).", "search for bound states with the learned potential PET-MAD and D3(BJ) (136 atoms): 538 s on 16 vCPUs (AMD EPYC).", "search for low forms with the learned potential PET-MAD and D3(BJ) (126 atoms): 1,030 s on 16 vCPUs (Intel Xeon).", "r²SCAN+rVV10 relaxation of a molecule in the DFT code, with the learned potential OrbMol-v2 choosing the steps, 2 runs (10 atoms): 28 to 42 s each on 16 vCPUs (AMD EPYC).", "a run of the DFT code that needed more memory (10 atoms): 49 s on 8 vCPUs (AMD EPYC).", "ωB97M-V single point of a molecule in the DFT code, with a search for lower electronic states (10 atoms): 19 s on one H200."]}